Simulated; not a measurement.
{"formula": "K2HgGeTe4", "space_group": "I-42m", "property": "refractive index and optical absorption", "method": {"name": "r²SCAN+rVV10 by independent particles, moved to HSE06's gap, without excitons, local fields, phonons or spin–orbit coupling", "program": "dft", "known_error": "In our tests on 54 crystals with direct gaps over 1.2 eV, it missed the refractive index measured below the gap by 3% on average, while Abbe numbers were about a quarter too high, and absorption near the edge was often only half the measured."}, "notes": ["If p, d or f levels of Hg and Te form a band edge, spin–orbit coupling mixes them, which can brighten a weak or forbidden transition, though not one that parity forbids, and can shrink the spread between polarisations.", "Coordinates of k are in the reciprocal axes of the conventional cell.", "The remaining notes are on the crystal's structure and ground state.", "With spin–orbit coupling a gap in r²SCAN+rVV10 is usually too narrow, so it needn't be nearer the real one than the gap without."], "caution": "Some of these results are doubtful; see the notes after them.", "values": {"refractive_index_at_long_wavelengths": 2.87, "electronic_permittivity": 8.26, "refractive_index_at_589_nm": 3.48, "refractive_index_at_589_nm_by_polarisation": {"across c": 3.01, "along c": 4.26}, "birefringence_at_long_wavelengths": 0.403, "birefringence_at_589_nm": 1.254, "abbe_number": null, "onset_of_direct_absorption_at_1_per_μm_eV": 1.35, "onset_above_band_gap_eV": 0.44, "onset_of_direct_absorption_at_10_per_μm_eV": 2.06, "direct_absorption_at_589_nm_per_μm": 11, "efficiency_of_an_ideal_solar_cell_0.5_μm_thick_by_direct_absorption_percent": 20.6}, "structure": {"cell": {"a": 8.504, "c": 7.238}, "sites": [["K", "4c", 0, 0.5, 0], ["Hg", "2a", 0, 0, 0], ["Ge", "2b", 0, 0, 0.5], ["Te", "8i", 0.1714, 0.1714, 0.2768]], "relaxed_in": "r²SCAN+rVV10", "starting_structure": "a calculated one, made by putting other elements into a structure from the Materials Project or the Crystallography Open Database and relaxing it with the learned potential PET-OMat"}, "ground_state": {"method": "r²SCAN+rVV10", "program": "dft", "energy_above_hull_meV_per_atom": 0, "magnetic_order": "none"}, "notes_on_the_results": {"notes": ["Every transition is moved up by 0.43 eV, which makes the least direct gap 1.06 eV, as in HSE06. The band gap in HSE06 is 0.91 eV, and without phonons nothing is absorbed between the two.", "The transition across r²SCAN+rVV10's least direct gap, at the zone-boundary point k = (1, 0, 0), is weak: its Kane energy 2|p|²/m is 0.41 eV, as a mean over polarisations (0.61 across c and 0.00 along c). That is summed over the 2 transitions within about 0.03 eV of the lowest. The first transition at that point whose mean Kane energy is 1 eV or more lies 2.15 eV higher.", "Some polarisation reaches 1 per μm at 1.15 eV, and at 1.66 eV all of them do, a spread of 0.52 eV. By axis, it is first reached at 1.15 eV across c and 1.66 eV along c.", "Up to 8 eV, the mean ε₂, smoothed by 0.1 eV, has 6 peaks, of which the lowest in energy and the most prominent are 9.1 at 2.8 eV, 8.7 at 3.5 eV, 8.6 at 4.4 eV and 9.3 at 5.1 eV.", "Light of 589 nm lies above the direct gap, so the index there is the real part of a complex one, which we haven't tested and which can change fast with the wavelength. The mean index rises by 0.0079 from 656 to 486 nm, for an Abbe number of 314.6, which doesn't count, since the crystal absorbs at or near those wavelengths.", "Sunlight (AM1.5G) offers 52.1 mA/cm² above the band gap of 0.91 eV, of which a film 500 nm thick on a mirror, with no reflection at its front, absorbs 36.7 by direct transitions. With only the radiative loss of a perfect absorber with that gap, a film's efficiency would be 20.6%.", "Spin–orbit coupling, which is left out, narrows the band gap by 0.16 eV, but hardly changes the least direct one.", "The onsets share the error of HSE06's gap. In our tests on 27 semiconductors to which it gave under 1 eV, HSE06 missed the measured gap by 0.2 eV on average.", "The remaining notes are on the crystal's structure and ground state.", "In r²SCAN+rVV10, a gap as narrow as this crystal's is often half the real one, or less."]}, "run_times": {"this_property": ["HSE06 single point with band energies (8 atoms, 4×4×4 k-mesh, bands at 2 k-points): 2.2 min on 16 vCPUs (AMD EPYC 7571).", "r²SCAN+rVV10 single point with independent-particle optics (8 atoms, 5×5×5 k-mesh, 104 bands, k·p interpolation between the k-points): 36 s on 4 vCPUs (Intel Xeon).", "r²SCAN+rVV10 single point with independent-particle optics (8 atoms, 5×5×5 k-mesh, 1 k-point for the optics, 14 empty bands): 21 s on 4 vCPUs (Intel Xeon).", "Together these used 39 vCPU-minutes."]}}